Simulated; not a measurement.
{"formula": "ScRuRh2B", "space_group": "P4/mmm", "property": "Mössbauer parameters", "of": {"nucleus": "99Ru"}, "method": {"name": "r²SCAN", "program": "dft", "known_error": "In our tests its isomer shifts missed 11 measured ones by 0.06 mm/s on average, of a range of 1.9."}, "notes": ["The parameters are for atoms at rest. Velocities are for the γ ray of 89.4 keV. The coupling is eQVzz, for the excited level's tabulated quadrupole moment Q of +231 mb (Stone, IAEA, INDC(NDS)-0833, 2021).", "The isomer shift is against Ru metal, from the density at the nucleus by a straight line that is fitted to the measured shifts of 11 sites. Four of those are complex ions, which we calculated in salts of our own choice. We haven't compared this nucleus's calculated couplings with measured ones."], "structure": {"cell": {"a": 4.071, "c": 4.13}, "sites": [["Sc", "1a", 0, 0, 0], ["Ru", "1c", 0.5, 0.5, 0], ["Rh", "2e", 0, 0.5, 0.5], ["B", "1d", 0.5, 0.5, 0.5]], "relaxed_in": "r²SCAN", "starting_structure": "a calculated one from the Alexandria database"}, "values": {"sites": {"Ru": {"isomer_shift_mm_per_s": -0.29, "quadrupole_coupling_mm_per_s": -0.75, "Vzz_1e21_V_per_m2": -9.67, "asymmetry": 0, "Vzz_axis": "along c (towards a neighbouring B)"}}}, "ground_state": {"method": "r²SCAN", "program": "dft", "energy_above_hull_meV_per_atom": 86, "magnetic_order": "none"}, "notes_on_the_results": {"notes": ["By Löwdin's projections, Ru's d orbitals hold 7.36 electrons, and dxy + dx²−y² − (dxz + dyz)/2 − dz² is +0.28, with z along the axis of Vzz. These counts move charge from anions to cations, so they compare only between sites with like neighbours, and to about 0.03 electron. A positive imbalance makes Vzz more positive, but uneven p orbitals, which aren't counted, often outweigh it."]}, "run_times": {"this_property": ["r²SCAN single point with electric field gradients, 2 runs (5 atoms): 16 s (2,662 k-points) and 37 s (5,488 k-points) on 4 vCPUs (Intel Xeon).", "r²SCAN single point (5 atoms, 1,296 k-points): 13 s on 4 vCPUs (AMD EPYC).", "Together these used 4.4 vCPU-minutes."]}}